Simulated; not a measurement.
{"formula": "NdFeO3", "space_group": "Pnma", "property": "relaxed structure and ground state", "method": {"name": "r²SCANh", "program": "our DFT code", "in_general": "The crystal is relaxed with density functional theory in our DFT code, a plane-wave PAW code, using r²SCANh, a hybrid of r²SCAN with a tenth of exact exchange, with spin. DFT starts from a learned potential's guess (PET-MAD or PET-OMat) where that lies near the starting structure, and from the starting structure too where the guess goes far. A few collinear magnetic orders are tried wherever a moment survives, and the relaxation keeps the starting symmetry unless such an order lowers it. All this is at 0 K, for perfectly ordered crystals, without zero-point energy, spin–orbit coupling, a Hubbard U or long-range dispersion forces. Here r²SCAN relaxes each crystal first and searches its magnetic orders. r²SCANh then relaxes it again on a coarser k-mesh, and its energy is corrected to the usual mesh by the change that r²SCAN shows between the two. That leaves an error of about 2 meV per atom in an insulator, and up to 20 in a metal. Where both functionals give a crystal no moments and a gap of over 0.15 eV, and r²SCAN shows that the coarser mesh displaces its structure, that is corrected in the same way.", "caveats": ["Holding 4f in the core can leave false steps in formation energy against La and Lu, which keep it in the valence. We haven't measured them in r²SCANh. A frozen 4f shell overstates the lanthanides' contraction. In our r²SCAN tests against measured cells, insulators' volumes were typically 2% too large with Pr or Nd and 1 to 2% too small with Dy to Tm, against 0.5% too large with Y, La or Lu.", "Our PAW files hold the 4f electrons of Nd in the core, as those of a trivalent ion, so its 4f moments and levels are left out unless a method treats that shell by name."]}, "notes": ["Nd is calculated as trivalent, with its 4f electrons held in the core, so their moment and levels are left out. Its PAW file is pslibrary's, regenerated by Quantum ESPRESSO 7.5's atomic code with an added f projector that was set by agreement with VASP.", "Holding 4f in the core can leave false steps in formation energy against La and Lu, which keep it in the valence. We haven't measured them in r²SCANh. A frozen 4f shell overstates the lanthanides' contraction. In our r²SCAN tests against measured cells, insulators' volumes were typically 2% too large with Pr or Nd and 1 to 2% too small with Dy to Tm, against 0.5% too large with Y, La or Lu."], "values": {"volume_Å3_per_atom": 11.82, "density_g_per_cm3": 6.97, "formation_energy_eV_per_atom": -2.843, "band_gap_eV": 3.08, "least_direct_gap_eV": 3.08, "magnetic_order_without_4f_moments": "antiferromagnetic", "net_spin_moment_without_4f_moments_μB_per_formula_unit": 0.0, "largest_atomic_spin_moment_without_4f_moments_μB": 3.93}, "structure": {"cell": {"a": 5.603, "b": 7.752, "c": 5.44}, "sites": [["Nd", "4c", 0.0525, 0.25, 0.4874], ["Fe", "4a", 0, 0, 0], ["O", "4c", 0.4764, 0.25, 0.5865], ["O", "8d", 0.2064, 0.546, 0.7066]], "relaxed_in": "r²SCANh", "starting_structure": "a measured one from the Crystallography Open Database", "before_relaxation": {"space_group": "Pnma", "cell": {"a": 5.589, "b": 7.762, "c": 5.449}, "sites": [["Nd", "4c", 0.0491, 0.25, 0.4891], ["Fe", "4a", 0, 0, 0], ["O", "4c", 0.476, 0.25, 0.5866], ["O", "8d", 0.2051, 0.5459, 0.7045]]}}, "measured": ["Measured at 293 K: a = 5.589 Å, b = 7.762 Å and c = 5.449 Å (Streltsov and Ishizawa, Acta Crystallographica B, 1999; COD 2003124). The relaxed volume is the same. In the measured cell, the relaxed fractional coordinates put every atom within 0.03 Å of its measured place."], "notes_on_the_results": {"notes": ["Relaxed NdFeO₃: space group Pnma, 20 atoms in the primitive cell, 11.82 Å³ per atom, 6.97 g/cm³", "Neighbours: Nd has 8 O at 2.36 to 2.73 Å [1 more O at 3.15 Å]. Fe has 6 O (4 at 2.00 and 2 at 2.02 Å) [FeO₆ octahedron]. O1 has 2 Fe at 2.00 Å (152° apart) and 2 Nd at 2.36 and 2.44 Å. O2 has 2 Fe at 2.00 and 2.02 Å (152° apart) and 3 Nd (1 at 2.39, 1 at 2.58 and 1 at 2.73 Å). The shortest Nd–Fe distance is 3.17 Å, Nd–Nd 3.81 Å and Fe–Fe 3.88 Å.", "Formation energy: −2.843 eV per atom, from double hcp Nd (space group P6_3/mmc), ferromagnetic bcc Fe (space group Im-3m) and O₂ molecules.", "Magnetism: antiferromagnetic, with no net moment. Spins are opposed in all of the Fe–Fe pairs at 3.88 Å and in all at 3.90 Å. The spins form alternating (110) layers, 2.3 Å apart. The pairs that O bridges at over 140° are Fe–O–Fe at 3.88 Å (152°) and 3.90 Å (152°), all opposed. The moments within atomic spheres, whose radii are about 0.4 of each atom's shortest bond and so grow with it, are Fe ±3.93 μB. Nd's 4f moment is left out, since its 4f electrons are held in the core. r²SCAN searched the magnetic orders from 18 collinear starts, and its best with opposed spins was then relaxed in r²SCANh, as were parallel spins. In r²SCANh it lies 235 meV per Fe below them. On r²SCANh's own k-mesh, which can miss the band edges, the parallel state's gap is 1.45 eV, against this one's 3.08. In r²SCAN itself, the best order with opposed spins lies 298 meV per Fe below parallel spins. The parallel state has little or no gap there.", "r²SCAN had relaxed the crystal to 11.87 Å³ per atom.", "Band gap (r²SCANh): 3.08 eV, direct, at the zone-boundary point k = (0, 0.5, 0.5). On this structure r²SCAN's gap is 1.68 eV, and direct. Here k is in the reciprocal axes of the conventional cell."]}, "run_times": {"this_calculation": ["The learned potential PET-OMat, first guess at the structure, which DFT may not use (20 atoms): 13 s on 4 vCPUs (AMD EPYC).", "Our DFT code, r²SCAN single point, 9 runs (20 atoms): from 13 s (96 k-points, spin-polarised, light settings) to 23 s (72 k-points, spin-polarised, light settings) on 4 vCPUs (AMD EPYC), summing to 2.6 min.", "Our DFT code, r²SCAN single point, 21 runs (spin-polarised): from 7 s (20 atoms, 90 k-points, light settings) to 75 s (40 atoms, 48 k-points, light settings) on 16 vCPUs, summing to 9.1 min.", "Our DFT code, r²SCAN relaxation, 2 runs (20 atoms, spin-polarised): 12 s (36 k-points, 5 steps) and 43 s (180 k-points, 6 steps) on 16 vCPUs (Intel Xeon).", "Our DFT code, r²SCANh single point, 4 runs (20 atoms, 24 k-points, spin-polarised): 99 s to 2.4 min each on 16 vCPUs, summing to 7.8 min.", "Our DFT code, PBEsol+U single point, 2 runs (20 atoms, 18 k-points, spin-polarised): 7 to 22 s each on 4 vCPUs (AMD EPYC).", "Our DFT code, r²SCANh relaxation, 2 runs (20 atoms, 24 k-points, spin-polarised): 5.2 min (4 steps) and 5.2 min (5 steps) on 16 vCPUs (AMD EPYC).", "Our DFT code, r²SCAN single point with band energies, 2 runs (20 atoms, 180 k-points, spin-polarised): 17 s (bands at 39 k-points) and 25 s (bands at 92 k-points) on 16 vCPUs.", "Our DFT code, r²SCANh single point with band energies (20 atoms, 36 k-points, bands at 4 k-points, spin-polarised): 4.1 min on 16 vCPUs (AMD EPYC).", "Together these used 9.0 vCPU-hours."]}}